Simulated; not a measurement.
{"formula": "La3YCu4", "space_group": "P4/mmm", "property": "orbital make-up of the electronic states", "method": {"name": "r²SCAN, with Löwdin's projections of the states", "program": "our DFT code", "known_error": "In our tests on 61 crystals, our DFT code and VASP agreed within 0.05 eV on a centre and 1 point on a share nine times in ten, but another choice of orbitals often changes a share by 10 to 60% of itself, and typically moves a centre by 0.1 eV, or by 0.3 for an early metal's d and 0.7 for a metal's p."}, "notes": ["Our DFT code projects the states on free atoms' orbitals, made orthogonal by Löwdin's method, and our own script averages over energy, so counts and shares are approximate.", "A shell's centre is the mean energy of the middle 80% of its filled states, over all its element's atoms, and its marks are the means around their 10% and 90% points. Its count includes its share of the bonds, so a formally empty shell has one too.", "Energies are from the Fermi level, and states are counted down to −12 eV, or −17 for La 5d and Y 4d. A shell may have gaps between its marks, so its centre is a mean and needn't be a level. Weight in a distant band can pull a mark far out, and the centre too.", "Densities of states are of both spins, and are converged to about 5%, except beside narrow peaks and in dips. Those at the Fermi level are averaged over about 0.1 eV, so beside a steep edge they take in its tail.", "The rest of the states lies in shells that aren't named, such as most elements' outer s, or in no orbital, as between the atoms. Most metals' empty p shells aren't projected on, so their neighbours' counts and shares take in part of that weight.", "The d shells of La and Y are wide enough to take in part of the neighbours' states, so their weight in the filled states and at the Fermi level can be too high.", "The f shell of La is empty in the free atom, so its count is mixed in from other states, and its weight in the filled states and at the Fermi level depends much on the projection."], "structure": {"cell": {"a": 3.591, "c": 14.461}, "sites": [["La", "1a", 0, 0, 0], ["La", "2g", 0, 0, 0.2557], ["Y", "1b", 0, 0, 0.5], ["Cu", "2h", 0.5, 0.5, 0.1274], ["Cu", "2h", 0.5, 0.5, 0.3923]], "relaxed_in": "r²SCAN", "starting_structure": "a calculated one from the Alexandria database"}, "values": {"filled_shells": {"La 5d": {"electrons_per_atom": 2.4, "centre_eV": -1.88, "lower_mark_eV": -3.9, "upper_mark_eV": -0.2}, "La 4f": {"electrons_per_atom": 0.2, "centre_eV": -1.42, "lower_mark_eV": -3.3, "upper_mark_eV": -0.1}, "Y 4d": {"electrons_per_atom": 2.2, "centre_eV": -1.98, "lower_mark_eV": -3.9, "upper_mark_eV": -0.3}, "Cu 3d": {"electrons_per_atom": 9.7, "centre_eV": -3.07, "lower_mark_eV": -3.4, "upper_mark_eV": -2.6}}, "states_at_the_fermi_level_per_eV_per_atom": 0.69, "mean_states_per_eV_per_atom_in_ranges_from_the_fermi_level": {"−1.5 to 0 eV": 0.62, "−0.3 to 0 eV": 0.76, "0 to 0.3 eV": 0.89, "0 to 1.5 eV": 0.97}, "shares_at_the_fermi_level_percent": {"La 5d": 51, "Y 4d": 14, "Cu 3d": 8, "La 4f": 6, "the rest": 21}, "states_at_the_fermi_level_per_eV_per_atom_of_its_element": {"La 5d": 0.94, "La 4f": 0.12, "Y 4d": 0.77, "Cu 3d": 0.11}}, "ground_state": {"method": "r²SCAN", "program": "our DFT code", "energy_above_hull_meV_per_atom": 49, "magnetic_order": "none"}, "notes_on_the_results": {"notes": ["Within 1.5 eV of the Fermi level the density of states, per eV and atom and averaged over about 0.1 eV, is highest (1.54) at the upper end of that range. Within 1.5 eV of the Fermi level it is lowest (0.22) at the lower end of that range."]}, "run_times": {"this_property": ["Our DFT code, r²SCAN single point with density of states (8 atoms, 300 k-points, 1,620-point k-mesh for the density of states): 17 s on 16 vCPUs (AMD EPYC)."]}}